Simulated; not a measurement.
{"formula": "MgZrZnIn", "space_group": "Pmmm", "property": "Bader charges", "method": {"name": "r²SCAN, with Bader's analysis of the density", "program": "our DFT code", "known_error": "In our tests on over 100 crystals, our DFT code's and VASP's mean charges of an element differed by 0.01 e in the median, and by about 0.3 e at most, in perchlorates, where our DFT code's match a calculation with all the electrons."}, "notes": ["A Bader charge is not an oxidation state: in a salt it's usually smaller, and in an alloy it also counts how the atoms share the space.", "Our own script averages the atoms' charges, and gives any maximum of the density on a bond between two like atoms of a non-metal or metalloid to those atoms.", "Electrons between the atoms, as in an electride, count as an atom's unless the density has a maximum there."], "structure": {"cell": {"a": 4.175, "b": 4.326, "c": 4.336}, "sites": [["Mg", "1a", 0, 0, 0], ["Zr", "1g", 0, 0.5, 0.5], ["Zn", "1f", 0.5, 0.5, 0], ["In", "1d", 0.5, 0, 0.5]], "relaxed_in": "r²SCAN", "starting_structure": "a calculated one from the Alexandria database"}, "values": {"mean_charges_e": {"Mg": 1.47, "Zr": 0.93, "Zn": -1.09, "In": -1.32}, "mean_basin_volumes_Å3": {"Mg": 6.6, "Zr": 18.9, "Zn": 23.5, "In": 29.3}}, "ground_state": {"method": "r²SCAN", "program": "our DFT code", "energy_above_hull_meV_per_atom": 24, "magnetic_order": "none"}, "run_times": {"this_property": ["Our DFT code, r²SCAN single point with Bader charges (4 atoms, 2,662 k-points): 28 s on 4 vCPUs (AMD EPYC)."]}}